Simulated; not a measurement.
{"formula": "YS", "space_group": "Fm-3m", "property": "relaxed structure and ground state", "method": {"name": "PBE", "program": "dft", "in_general": "The crystal is relaxed with density functional theory in a plane-wave PAW code, using PBE, a GGA functional, with spin. DFT starts from a learned potential's guess (PET-MAD or PET-OMat) where that lies near the starting structure, and from the starting structure too where the guess goes far. A few collinear magnetic orders are tried wherever a moment survives, and the relaxation keeps the starting symmetry unless such an order lowers it. All this is at 0 K, for perfectly ordered crystals, without zero-point energy, spin–orbit coupling, a Hubbard U or long-range dispersion forces."}, "values": {"volume_Å3_per_atom": 21.13, "density_g_per_cm3": 4.75, "formation_energy_eV_per_atom": -2.031, "band_gap_eV": 0.0, "magnetic_order": "none"}, "structure": {"cell": {"a": 5.529}, "sites": [["Y", "4a", 0, 0, 0], ["S", "4b", 0.5, 0.5, 0.5]], "relaxed_in": "PBE", "starting_structure": "a measured one from the Crystallography Open Database", "before_relaxation": {"space_group": "Fm-3m", "cell": {"a": 5.487}, "sites": [["Y", "4a", 0, 0, 0], ["S", "4b", 0.5, 0.5, 0.5]]}}, "measured": ["Measured at an unlisted temperature: a = 5.487 Å (High Temperature Science 2, 398, 1970; COD 1539528). The relaxed volume is 2.3% larger."], "notes_on_the_results": {"notes": ["Relaxed YS: space group Fm-3m, 2 atoms in the primitive cell, 21.13 Å³ per atom, 4.75 g/cm³", "Neighbours: Y has 6 S at 2.76 Å [YS₆ octahedron]. S has 6 Y at 2.76 Å. The shortest Y–Y distance is 3.91 Å.", "Formation energy: −2.031 eV per atom, from hcp Y (space group P6_3/mmc) and orthorhombic S₈ (space group Fddd).", "Magnetism: no moments. No lower state came from starting with parallel spins.", "Band gap (PBE): none, so it is a metal. The density of states at the Fermi level, averaged over about 0.1 eV, is 0.47 per eV per atom."]}, "run_times": {"this_calculation": ["PBE single point, 4 runs (2 atoms): from 1 s (11×11×11 k-mesh, light settings) to 3 s (11×11×11 k-mesh, spin-polarised, light settings) on 4 vCPUs, summing to 8 s.", "PBE relaxation, 2 runs (2 atoms, 4 steps): 5 s (13×13×13 k-mesh) and 8 s (17×17×17 k-mesh) on 4 vCPUs (Intel Xeon).", "PBE single point with band energies (2 atoms, 1,024 k-points, bands at 177 k-points): 2 s on 4 vCPUs (AMD EPYC).", "Together these used 92 vCPU-seconds."]}}